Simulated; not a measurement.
{"formula": "HfPd3", "space_group": "P6_3/mmc", "property": "relaxed structure and ground state", "method": {"name": "MS2", "program": "VASP 6.6.1", "in_general": "The crystal is relaxed with density functional theory in VASP, a plane-wave PAW code, using MS2, a meta-GGA functional, with spin. DFT starts from a learned potential's guess (PET-MAD or PET-OMat) where that lies near the starting structure, and from the starting structure too where the guess goes far. A few collinear magnetic orders are tried wherever a moment survives, and the relaxation keeps the starting symmetry unless such an order lowers it. All this is at 0 K, for perfectly ordered crystals, without zero-point energy, spin–orbit coupling, a Hubbard U or long-range dispersion forces. VASP gives the energies, forces and stresses, and our own optimiser moves the atoms and the cell, with the stress corrected for the finite cutoff. In our tests, runs on one structure settled in states up to 0.17 eV per atom apart, and volumes were up to 8% too small."}, "structure": {"cell": {"a": 5.585, "c": 9.162}, "sites": [["Hf", "2a", 0, 0, 0], ["Hf", "2c", "1/3", "2/3", 0.25], ["Pd", "6g", 0.5, 0, 0], ["Pd", "6h", 0.8308, 0.6616, 0.25]], "relaxed_in": "MS2", "starting_structure": "a measured one from the Crystallography Open Database", "before_relaxation": {"space_group": "P6_3/mmc", "cell": {"a": 5.595, "c": 9.192}, "sites": [["Hf", "2a", 0, 0, 0], ["Hf", "2c", "1/3", "2/3", 0.25], ["Pd", "6g", 0.5, 0, 0], ["Pd", "6h", 0.833, 0.666, 0.25]]}}, "values": {"volume_Å3_per_atom": 15.47, "density_g_per_cm3": 13.36, "formation_energy_eV_per_atom": -0.888, "band_gap_eV": 0.0, "magnetic_order": "none"}, "measured": ["Measured at an unlisted temperature: a = 5.595 Å and c = 9.192 Å (Transactions of the Metallurgical Society of AIME 215, 976, 1959; COD 1523506). The relaxed volume is 0.7% smaller. In the measured cell, the relaxed fractional coordinates put every atom within 0.03 Å of its measured place."], "notes_on_the_results": {"notes": ["Relaxed HfPd₃: space group P6_3/mmc, 16 atoms in the primitive cell, 15.47 Å³ per atom, 13.36 g/cm³", "Neighbours: Hf1 has 12 Pd (6 at 2.79 and 6 at 2.82 Å) [cuboctahedron]. Hf2 has 12 Pd (6 at 2.79 and 6 at 2.80 Å) [anticuboctahedron]. Pd1 has 4 Hf (2 at 2.79 and 2 at 2.80 Å) and 8 Pd at 2.79 Å [cuboctahedron]. Pd2 has 8 Pd (2 at 2.75, 4 at 2.79 and 2 at 2.84 Å) and 4 Hf (2 at 2.79 and 2 at 2.82 Å) [anticuboctahedron]. The shortest Hf–Hf distance is 3.96 Å.", "Formation energy: −0.888 eV per atom, from hcp Hf (space group P6_3/mmc) and fcc Pd (space group Fm-3m, ferromagnetic in MS2, unlike the real metal).", "Magnetism: no moments. No lower state came from starting with parallel spins.", "Band gap (MS2): none, so it is a metal. Its electrons could fill whole bands, but these overlap the next by at least 0.94 eV. The density of states at the Fermi level, averaged over about 0.1 eV, is 0.15 per eV per atom."]}, "run_times": {"this_calculation": ["VASP, MS2 single point, 3 runs (16 atoms, light settings): from 8.4 min (144 k-points) to 86 min (144 k-points, spin-polarised) on 4 vCPUs, summing to 1.9 h.", "VASP, MS2 single point (16 atoms, 245 k-points): 4.3 min on 16 vCPUs (AMD EPYC).", "The learned potential PET-OMat, finite-difference Hessian to precondition DFT's relaxation, 2 runs (16 atoms): 8 to 9 s each on 4 vCPUs (AMD EPYC).", "VASP, MS2 relaxation, 2 runs (16 atoms, 3 steps): 15 min (108 k-points) and 19 min (245 k-points) on 16 vCPUs (AMD EPYC).", "VASP, MS2 single point with band energies (16 atoms, 245 k-points, bands at 64 k-points): 25 min on 16 vCPUs (Intel Xeon).", "Together these used 24 vCPU-hours."]}}